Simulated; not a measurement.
{"material": "amorphous SiO₂/largely crystalline HfO₂ with an oxide layer of B", "family": "dipole layers between amorphous silica and largely crystalline hafnia", "design": {"dopant": "B", "codopant": null, "share": 50}, "added_cations_1e14_per_cm2": {"B": 7.26}, "method": "Learned potentials made this structure. NEP89 quenched the two films, and PET-MAD relaxed them, and then, with every mass set to 25 u, melted the middle of the stack at 5000 K, held it at 3200 K for 4.5 ps, cooled it to 1400 K in 9 ps and then to 100 K, and relaxed it. r²SCAN at 500 eV (PAW, Γ point, dipole correction) then relaxed it for up to 12 steps, towards 0.12 eV/Å. Atoms tagged 0 stayed where the potentials put them, and those tagged 2 moved as one body. A threshold shift is the vacuum step of a blank, which is the same stack with a layer of HfO₂, less this stack's.", "check_against_measurements": "This method missed its check: for six elements, differences between mean shifts were 0.32 V off, where 0.25 was allowed and predicting no change gives 0.44. That supports a large change's direction, and not its size. The other quantities are unchecked. No measured shift was compared for B.", "limits": "There is no silicon channel, gate metal or fixed charge, and the layer was put at the interface by hand. The potentials have no explicit long-range electrostatics. PET-MAD's energies favour large dipoles more than r²SCAN's do, so it probably exaggerates differences between layers. The slab's free faces can set its gap.", "note": "This is one small glass. Its step scatters by about 0.8 V from glass to glass, so only the mean of many is a prediction. A state's shares are as the DFT code divides it among the atoms, and another division would give other shares.", "caution": "Some of these results are doubtful; see the notes after them.", "zero_of_the_shifts": "The blank only adds HfO₂ to HfO₂, which should shift nothing, yet its vacuum step lies 0.26 ± 0.05 V from that of the stack with no layer, for an unknown cause. So the zero of these shifts is unsure by about that much, and those from the blank were mostly more negative than the measured ones. This layer's mean shift is negative from the blank and positive from the stack with no layer, so the calculation doesn't show which way it moves a threshold.", "threshold_shift_of_all_cells_V": {"mean": -0.07, "standard_error": 0.08, "cells": 127, "mean_from_the_stack_with_no_layer": 0.189}, "r2SCAN": {"vacuum_step_hafnia_less_silica_eV": -0.791, "slab_gap_eV": 3.759, "highest_filled_state_shares": {"O": 0.96, "Si": 0.0, "Hf": 0.04, "B": 0.0}, "lowest_empty_state_shares": {"O": 0.41, "Si": 0.0, "Hf": 0.58, "B": 0.01}, "threshold_shift_V": -0.578, "largest_force_left_eV_per_angstrom": 0.077, "dopants": {"B": {"effective_coordination_number": 2.97, "oxygen_bond_angstrom": 1.37, "share_of_its_oxygens_on_Si": 0.26, "share_of_its_oxygens_on_Hf": 0.7}}, "Si_O_Si_bridges": 42, "oxygens_on_one_Si": 12, "O_O_bonds": 0}, "structure_from_the_learned_potentials": {"cell_angstrom": [10.5, 10.5, 29.0], "elements": "O O Si O O O O Si Si O O Si O O O Si O O Si Si Si O O Si O O O Si O O Si Si O O O O O Si Si O O O Si Si O O Si O O Si O O O O O O O O O Si O Si Si O O O O Si Si O O Si Hf O O O Hf Hf O O O Hf O Hf O Hf Hf O O Hf Hf O O O O Hf O O O O Hf Hf O Hf Hf O O O O O O O O O Hf Hf Hf Hf O O O O O Hf O O Hf O O O O Hf O O O Hf Hf O O O Hf O O O B O B B O O O B O B O O B O O O O B B O", "tags": "10001011101011000110110111110011001110110101000100010101111001010000100011221212111121222222212221121212211211221112122212211111111212221122122111111111111111111111", "positions_angstrom": [[10.412, 1.814, 12.471], [0.514, 7.755, 8.245], [7.578, 5.099, 6.284], [5.448, 2.96, 7.638], [0.05, 9.836, 11.451], [6.96, 9.418, 6.066], [9.192, 7.597, 11.857], [7.306, 7.591, 15.773], [2.962, 0.357, 9.796], [1.35, 4.02, 5.699], [2.93, 0.204, 15.293], [0.034, 3.964, 6.684], [1.762, 1.076, 10.636], [4.24, 9.236, 13.386], [3.249, 5.728, 5.93], [6.077, 6.374, 8.537], [7.47, 6.648, 5.71], [9.856, 6.045, 9.948], [0.892, 0.64, 11.924], [3.808, 7.034, 6.694], [6.147, 2.751, 11.012], [7.199, 3.988, 11.215], [5.039, 7.69, 5.865], [9.464, 2.23, 13.727], [0.958, 6.125, 12.055], [8.141, 9.609, 10.309], [7.183, 1.603, 10.462], [5.28, 6.289, 11.519], [6.71, 7.757, 7.97], [0.316, 5.029, 7.875], [7.878, 0.5, 9.499], [4.01, 8.898, 11.836], [4.504, 6.445, 8.068], [2.979, 3.756, 7.771], [1.881, 0.261, 13.158], [3.995, 10.184, 10.857], [9.1, 4.964, 12.286], [4.164, 3.02, 8.595], [9.888, 6.171, 11.553], [8.392, 9.795, 12.887], [4.05, 3.232, 5.447], [1.975, 6.182, 9.672], [5.555, 2.891, 6.032], [9.071, 9.183, 11.56], [9.461, 0.794, 8.878], [3.743, 1.508, 9.003], [9.966, 0.881, 7.348], [9.192, 0.912, 14.673], [0.534, 10.145, 7.036], [2.902, 4.169, 6.179], [2.411, 9.718, 8.775], [6.064, 6.052, 10.11], [6.595, 4.036, 5.519], [9.133, 4.066, 17.4], [0.008, 2.388, 7.071], [9.951, 3.455, 14.648], [5.237, 7.912, 11.497], [3.712, 5.748, 11.544], [2.61, 8.091, 11.544], [0.559, 6.25, 8.886], [9.084, 4.483, 6.118], [9.024, 9.814, 14.367], [1.488, 8.949, 7.689], [4.944, 3.356, 10.058], [8.576, 0.774, 6.538], [6.12, 1.372, 5.856], [6.996, 5.216, 7.819], [7.029, 0.372, 6.792], [2.326, 6.524, 11.225], [2.605, 8.134, 6.803], [6.599, 0.377, 8.417], [6.583, 7.89, 6.346], [1.636, 9.386, 18.133], [5.407, 8.847, 19.183], [6.507, 5.664, 23.545], [1.588, 0.416, 21.739], [7.198, 3.262, 17.866], [2.699, 9.163, 22.021], [9.748, 5.771, 19.621], [9.365, 3.914, 21.541], [6.749, 1.293, 17.072], [5.636, 5.297, 14.81], [7.975, 9.01, 15.287], [3.275, 4.201, 19.23], [4.065, 2.166, 23.509], [3.995, 9.052, 15.287], [0.113, 0.413, 23.126], [4.118, 0.417, 21.545], [9.314, 2.166, 23.501], [2.702, 2.166, 22.03], [7.949, 5.663, 22.017], [9.312, 5.669, 23.497], [6.508, 9.159, 23.546], [3.512, 5.737, 17.82], [1.256, 2.164, 23.553], [5.364, 0.41, 23.13], [4.116, 3.913, 21.546], [2.579, 8.697, 19.804], [5.925, 1.342, 14.7], [6.834, 3.912, 21.738], [9.853, 3.848, 19.373], [5.362, 7.411, 23.124], [0.097, 9.077, 19.669], [5.363, 3.912, 23.131], [7.951, 2.163, 22.023], [7.276, 4.978, 19.168], [2.39, 5.937, 20.005], [1.585, 3.914, 21.74], [0.234, 6.795, 15.307], [8.322, 2.47, 19.434], [9.363, 7.413, 21.534], [6.835, 0.412, 21.736], [2.109, 8.04, 14.969], [1.02, 7.309, 17.902], [9.738, 5.004, 15.756], [0.11, 3.914, 23.129], [2.224, 6.49, 16.45], [2.699, 5.666, 22.023], [1.255, 5.666, 23.547], [9.367, 0.418, 21.538], [5.394, 3.649, 18.87], [4.113, 7.411, 21.539], [6.508, 2.16, 23.55], [6.728, 9.595, 18.049], [2.577, 0.567, 18.091], [3.277, 2.772, 17.496], [2.942, 3.512, 15.645], [5.082, 5.742, 19.853], [1.329, 4.649, 16.184], [5.936, 5.672, 12.867], [3.646, 5.455, 15.212], [0.11, 7.413, 23.121], [7.254, 7.851, 17.362], [1.582, 7.414, 21.729], [4.065, 9.162, 23.496], [7.949, 9.163, 22.015], [0.574, 7.098, 19.873], [1.237, 3.753, 18.976], [6.833, 7.413, 21.728], [1.257, 9.161, 23.546], [4.053, 7.393, 19.225], [9.314, 9.164, 23.491], [4.063, 5.666, 23.501], [2.042, 2.226, 14.501], [0.717, 7.991, 14.843], [10.219, 10.031, 17.642], [5.409, 2.297, 13.823], [9.646, 9.666, 18.824], [5.541, 10.063, 16.249], [8.148, 2.893, 13.03], [8.336, 9.719, 19.214], [2.275, 0.888, 14.313], [8.043, 6.217, 15.31], [2.965, 1.771, 18.481], [10.478, 9.067, 14.462], [4.682, 3.329, 14.389], [5.963, 4.836, 19.364], [3.332, 8.299, 17.22], [3.102, 2.191, 19.767], [6.521, 4.173, 16.18], [5.727, 7.376, 15.293], [6.058, 0.832, 15.962], [8.156, 3.966, 12.162], [5.56, 2.225, 12.464]]}, "structure_after_r2SCAN": {"cell_angstrom": [10.5, 10.5, 29.0], "elements": "O O Si O O O O Si Si O O Si O O O Si O O Si Si Si O O Si O O O Si O O Si Si O O O O O Si Si O O O Si Si O O Si O O Si O O O O O O O O O Si O Si Si O O O O Si Si O O Si Hf O O O Hf Hf O O O Hf O Hf O Hf Hf O O Hf Hf O O O O Hf O O O O Hf Hf O Hf Hf O O O O O O O O O Hf Hf Hf Hf O O O O O Hf O O Hf O O O O Hf O O O Hf Hf O O O Hf O O O B O B B O O O B O B O O B O O O O B B O", "tags": "10001011101011000110110111110011001110110101000100010101111001010000100011221212111121222222212221121212211211221112122212211111111212221122122111111111111111111111", "positions_angstrom": [[10.397, 2.148, 12.404], [0.514, 7.755, 8.245], [7.578, 5.099, 6.284], [5.448, 2.96, 7.638], [-0.024, 10.115, 11.556], [6.96, 9.418, 6.066], [9.303, 7.795, 11.853], [7.287, 8.022, 15.846], [2.881, 0.416, 9.774], [1.35, 4.02, 5.699], [3.08, 0.713, 15.149], [0.034, 3.964, 6.684], [1.665, 1.21, 10.518], [4.196, 9.387, 13.332], [3.249, 5.728, 5.93], [6.077, 6.374, 8.537], [7.47, 6.648, 5.71], [9.854, 6.114, 9.952], [0.85, 0.933, 11.89], [3.808, 7.034, 6.694], [6.157, 2.903, 10.959], [7.218, 4.141, 11.101], [5.039, 7.69, 5.865], [9.459, 2.578, 13.675], [0.956, 6.177, 12.052], [8.101, 9.73, 10.386], [7.167, 1.726, 10.415], [5.275, 6.444, 11.495], [6.71, 7.757, 7.97], [0.316, 5.029, 7.875], [7.86, 0.571, 9.504], [3.938, 9.001, 11.81], [4.504, 6.445, 8.068], [2.979, 3.756, 7.771], [1.908, 0.639, 13.083], [3.881, 10.302, 10.876], [9.0, 5.224, 12.294], [4.164, 3.02, 8.595], [9.896, 6.331, 11.546], [8.303, 9.916, 12.97], [4.05, 3.232, 5.447], [1.975, 6.193, 9.678], [5.555, 2.891, 6.032], [9.045, 9.371, 11.644], [9.461, 0.794, 8.878], [3.743, 1.508, 9.003], [9.966, 0.881, 7.348], [9.158, 1.272, 14.604], [0.534, 10.145, 7.036], [2.902, 4.169, 6.179], [2.411, 9.718, 8.775], [6.06, 6.142, 10.112], [6.595, 4.036, 5.519], [9.16, 4.587, 17.303], [0.008, 2.388, 7.071], [9.931, 3.822, 14.577], [5.179, 8.057, 11.409], [3.729, 5.851, 11.566], [2.556, 8.158, 11.533], [0.559, 6.25, 8.886], [9.084, 4.483, 6.118], [8.995, 10.172, 14.406], [1.488, 8.949, 7.689], [4.921, 3.446, 10.016], [8.576, 0.774, 6.538], [6.12, 1.372, 5.856], [6.996, 5.216, 7.819], [7.029, 0.372, 6.792], [2.32, 6.58, 11.225], [2.605, 8.134, 6.803], [6.599, 0.377, 8.417], [6.583, 7.89, 6.346], [1.651, 10.021, 17.946], [5.388, 9.594, 19.125], [6.555, 6.39, 23.397], [1.636, 1.142, 21.591], [7.228, 3.803, 17.83], [2.747, 9.889, 21.873], [9.802, 6.448, 19.484], [9.412, 4.64, 21.392], [6.761, 1.808, 17.053], [5.626, 5.739, 14.778], [8.014, 9.464, 15.472], [3.335, 4.872, 19.123], [4.112, 2.892, 23.361], [4.061, 9.506, 15.242], [0.16, 1.138, 22.978], [4.166, 1.143, 21.397], [9.361, 2.892, 23.352], [2.75, 2.892, 21.882], [7.997, 6.389, 21.869], [9.36, 6.394, 23.348], [6.556, 9.885, 23.397], [3.572, 6.346, 17.692], [1.304, 2.89, 23.405], [5.411, 1.136, 22.982], [4.163, 4.639, 21.398], [2.594, 9.376, 19.629], [6.014, 1.839, 14.672], [6.882, 4.637, 21.59], [9.902, 4.522, 19.265], [5.41, 8.137, 22.975], [0.153, 9.755, 19.505], [5.41, 4.638, 22.983], [7.998, 2.889, 21.875], [7.343, 5.605, 18.988], [2.46, 6.65, 19.858], [1.633, 4.64, 21.592], [0.264, 7.204, 15.112], [8.351, 3.117, 19.413], [9.41, 8.139, 21.386], [6.883, 1.138, 21.588], [2.108, 8.546, 14.96], [1.027, 7.924, 17.743], [9.758, 5.432, 15.623], [0.158, 4.64, 22.98], [2.211, 6.967, 16.373], [2.747, 6.391, 21.875], [1.302, 6.392, 23.399], [9.414, 1.143, 21.39], [5.43, 4.308, 18.783], [4.161, 8.137, 21.391], [6.555, 2.886, 23.401], [6.756, 10.15, 17.968], [2.433, 1.278, 17.967], [3.313, 3.401, 17.364], [2.901, 3.974, 15.488], [5.185, 6.454, 19.696], [1.316, 5.123, 16.078], [6.012, 5.925, 12.835], [3.628, 5.904, 15.108], [0.158, 8.139, 22.972], [7.083, 8.286, 17.423], [1.629, 8.14, 21.58], [4.113, 9.888, 23.347], [7.997, 9.888, 21.867], [0.619, 7.788, 19.736], [1.286, 4.464, 18.853], [6.881, 8.139, 21.58], [1.304, 9.886, 23.397], [4.099, 8.07, 19.104], [9.362, 9.89, 23.343], [4.111, 6.392, 23.353], [2.004, 2.65, 14.37], [0.734, 8.438, 14.77], [10.199, 10.643, 17.474], [5.421, 2.708, 13.779], [9.666, 10.307, 18.679], [5.585, 10.564, 16.17], [8.096, 3.15, 13.001], [8.372, 10.321, 19.119], [2.321, 1.33, 14.194], [8.081, 6.702, 15.352], [2.931, 2.446, 18.356], [10.481, 9.517, 14.457], [4.668, 3.743, 14.309], [6.029, 5.512, 19.216], [3.375, 8.877, 17.129], [3.118, 2.859, 19.636], [6.549, 4.621, 16.086], [5.75, 7.82, 15.245], [6.103, 1.338, 15.93], [8.103, 4.197, 12.114], [5.532, 2.527, 12.426]]}, "notes_on_the_results": {"known_limit": "The melt's height was fixed by an assumed volume for each oxide, mostly near its crystal's, so the added thickness largely repeats that input, and says little about which volumes suit a glass. Also, the blank's own HfO₂ opens about two Si–O–Si bridges a cell, and leaves about four more oxygens on one Si, so a gain in bridges against the blank needn't mean that a layer makes any. "}, "run_times": ["melt and quench of 2 cells with the learned potential PET-MAD, 64 runs (164 atoms): 2,351 to 4,803 s each on 4 vCPUs (AMD EPYC, Intel Xeon).", "r²SCAN relaxation, 128 runs (164 atoms): 96 to 655 s each on 16 vCPUs (AMD EPYC, Intel Xeon).", "HSE06 single point, 4 runs (164 atoms): 414 to 902 s each on 16 vCPUs (AMD EPYC, Intel Xeon)."]}